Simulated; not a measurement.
{"formula": "Ba2Cd2O2TeS", "space_group": "P3m1", "property": "spin–orbit splittings at the band edges", "method": {"name": "r²SCAN with spin–orbit coupling", "program": "dft", "known_error": "In our tests on 11 semiconductors with no atom heavier than tellurium, r²SCAN's split-off energies were typically 5% under the measured ones (in Carrier and Wei, arXiv:cond-mat/0403409), while its gaps are usually too narrow, and its spin splittings have had only one test against measurement (Sakano et al., arXiv:1205.3005)."}, "notes": ["The bands, and so the gap, were made self-consistent with spin–orbit coupling, with no atom moved.", "The remaining notes are on the crystal's structure and ground state.", "The gap of an oxide of Zn, Cd, In or tetravalent Sn in r²SCAN+rVV10 is often half the real one.", "With spin–orbit coupling a gap in r²SCAN+rVV10 is usually too narrow, so it needn't be nearer the real one than the gap without."], "structure": {"cell": {"a": 4.328, "c": 12.614}, "sites": [["Ba", "1a", 0, 0, 0], ["Ba", "1b", "1/3", "2/3", 0.4692], ["Cd", "1c", "2/3", "1/3", 0.2499], ["Cd", "1c", "2/3", "1/3", 0.7817], ["O", "1c", "2/3", "1/3", 0.418], ["O", "1c", "2/3", "1/3", 0.9499], ["Te", "1a", 0, 0, 0.6834], ["S", "1b", "1/3", "2/3", 0.1865]], "relaxed_in": "r²SCAN+rVV10", "starting_structure": "a calculated one from the Open Quantum Materials Database"}, "values": {"r²SCAN_gap_without_the_coupling_eV": 1.11, "r²SCAN_gap_with_the_coupling_eV": 0.84, "valence_top_at": "Γ", "conduction_bottom_at": "Γ", "valence_spin_splitting_meV": 0, "valence_spin_splitting_coefficient_α_eV_Å": "under 0.05", "conduction_spin_splitting_meV": 0, "conduction_spin_splitting_coefficient_α_eV_Å": "under 0.05"}, "ground_state": {"method": "r²SCAN+rVV10", "program": "dft", "energy_above_hull_meV_per_atom": 11, "magnetic_order": "none"}, "notes_on_the_results": {"notes": ["Without the coupling, neither edge is a threefold level that lies clear of the other bands, so no split-off energy is given.", "Spins at the valence edge: the band's two branches lie within 1 meV of each other. Near Γ they have no splitting that is linear in k, or one with a coefficient under 0.05 eV Å.", "Spins at the conduction edge: the band's two branches lie within 1 meV of each other. Near Γ they have no splitting that is linear in k, or one with a coefficient under 0.05 eV Å. The fit gives about 0.046, which is too small to be resolved here."]}, "run_times": {"this_property": ["r²SCAN single point, 2 runs (8 atoms): 11 s (54 k-points) and 18 s (225 k-points) on 4 vCPUs (Intel Xeon).", "r²SCAN single point with band energies, 2 runs (8 atoms, 54 k-points): 10 s (bands at 4 k-points) and 23 s (bands at 57 k-points) on 4 vCPUs (Intel Xeon).", "r²SCAN+SOC single point with band energies (8 atoms, 54 k-points, with a search for the band edges over many further k-points): 44 s on 16 vCPUs (Intel Xeon).", "Together these used 16 vCPU-minutes."]}}